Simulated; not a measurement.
{"fragment": "Mo(NH)(PF3)3", "formula": "MoP3HNF9", "face": "β-Mo₂N(001)", "about": "Part of a network of reactions for the thermal atomic layer deposition of Mo2N on itself. The slab was cut from the crystal at rev-vdW-DF2's lattice (a = 4.244, c = 7.987 Å), and is 10.3 Å thick, with its lowest 67% of atoms held and Mo and N outermost. In rev-vdW-DF2 it had the lowest surface energy of 12 endings with the film's own formula, of 8 low-index faces that aren't polar, each in its smallest cell. In rev-vdW-DF2's tests of this slab with Cl, CO and an adatom, a finer k-mesh than the energies' moved an energy of adsorption by up to 0.03 eV (1.3%), a wider cell (where the site was the same) by 0.01 eV (0.4%), and more held layers by 0.01 eV (0.6%), where the percentages are of those energies' mean size. In rev-vdW-DF2 3.5% of the bulk crystal's phonon modes are imaginary, down to 125i cm⁻¹, so it may distort, though this slab didn't. By that functional's static energies this ending would take up more N wherever the film is stable, so a lone fragment here binds to a face that would probably be partly covered. Vibrations are taken on a rigid slab, so by the reduced mass the stretch of a bond to one of its N, other than H's, can be a quarter or more too low. The film is taken to be this form of the crystal, though it may grow in another, or be amorphous.", "method": "Plane-wave PAW DFT. rev-vdW-DF2 made the structures and vibrations, from starts that learned potentials proposed, and r²SCAN+rVV10, optB88-vdW and RPBE are single points on those structures. optB88-vdW is close kin to rev-vdW-DF2, so their agreement shows little, and RPBE has no dispersion, so it binds large fragments too weakly. A star marks what is adsorbed. Each fragment is alone in its cell on a clean face, where a film that grows is crowded and rough. Energies are electronic, with no zero-point energy unless they say so. The slab is Mo108N54, with its lowest 108 atoms held, in a cell of 1.62 nm² by 30 Å, with a dipole correction. Its k-mesh is 2×2 shifted for structures and 2×2 shifted for energies, which are extrapolated from a Gaussian smearing of 0.2 eV. Each energy had a search for lower electronic states. rev-vdW-DF2's also tested for a magnet, and the other methods have spin only where it found one. Free molecules and solids were relaxed in rev-vdW-DF2 too, in cells and meshes of their own, and each method has one cutoff for them and the slab. Atoms count as bonded within 1.22 times the sum of their covalent radii plus 0.1 Å, and hollows of different stacking aren't told apart. Wavenumbers are with the slab held still, so by the reduced mass the stretch of a bond to one of its atoms is too low, by up to about half where that atom is much the lighter.", "search": "The learned potential PET-MAD relaxed 112 starts, which were made by docking it at random sites. It then tried 96 changes to the lowest. Another learned potential relaxed 144 more starts. DFT relaxed 4 of the proposed structures.", "known_errors": ["Against 9 binding energies of H, O and small molecules on Ru, Rh and Ir, derived from measurements, the mean absolute error was 0.33 eV (29% of the mean size) in rev-vdW-DF2, 0.49 (43%) in r²SCAN+rVV10, 0.33 (29%) in optB88-vdW and 0.29 (25%) in RPBE. In rev-vdW-DF2, all of them were too strong. RPBE's error is mostly that of NH₃ and two alkanes, which it binds too weakly or not at all. In rev-vdW-DF2, 7 differences between them of over 0.2 eV (0.61 on average) were 25% off, and 100% had the right sign. So rev-vdW-DF2 missed our pass mark (0.2 eV and 25%, with differences under 50% off and 85% right in sign). Trends between faces are barely tested. No measured case had a halogen, a precursor or a large ligand, or was on Mo or a compound.", "In all 26 whole reactions that were checked against tabulated enthalpies (of metal halides, carbonyls and RuO₄), all four methods put the way from the gaseous precursor to the film too far uphill, by a mean 1.6 to 1.9 eV a molecule (47% to 57% of the mean size). Their spread doesn't show this error, and how it's shared among the steps is unknown.", "A random 75 early fragments were searched again, about three times as hard and from another seed. In rev-vdW-DF2 that found a state over 0.1 eV lower (3% of a mean formation energy) in 6 of them, by at most 0.8 eV. The larger ones among them had had about 50 to 65 starts on PET-MAD, where later ones have 112."], "first_starts_that_became_something_else_on_PET-MAD": {"Mo(PF2)(NH)(PF3)2* + F*": 16, "Mo(PF2)2(NH)(PF3)* + 2 F*": 10, "Mo(NH)(PF)(PF3)2* + 2 F*": 8, "Mo(PF2)2(NH)F(PF3)* + F*": 7, "others": 42}, "formation_energy_eV": {"reaction": "Mo(solid) + 9 HF(g) + 3 PH3(g) + NH3(g) → Mo(NH)(PF3)3* + 10 H2(g)", "rev-vdW-DF2": -8.03, "r²SCAN+rVV10": -9.05, "optB88-vdW": -8.67, "RPBE": -4.47, "range": "4.58 eV, 61% of their mean size (1.02 eV without RPBE)", "signs": "agree"}, "in_rev-vdW-DF2": {"bonded": "Mo to 4 Mo and 1 N; F to 1 Mo (×2); N to 2 Mo", "bonds_to_the_slab_Å": {"Mo1–N(s)": [2.09], "Mo1–Mo(s)": [2.88, 2.89, 3.05, 3.06], "F10–Mo(s)": [2.55], "F13–Mo(s)": [2.33], "N14–Mo(s)": [2.09, 2.12]}, "own_bonds_Å": {"Mo1–P3": 2.33, "F2–P3": 1.58, "P3–F4": 1.59, "P3–F5": 1.59, "Mo1–P7": 2.32, "F6–P7": 1.59, "P7–F8": 1.58, "P7–F9": 1.59, "Mo1–P11": 2.31, "F10–P11": 1.67, "P11–F12": 1.6, "P11–F13": 1.71, "Mo1–N14": 2.17}, "bader_charge_e": -1.2, "bader_charges_e": {"Mo1": 0.73, "F2": -0.79, "P3": 2.2, "F4": -0.81, "F5": -0.8, "F6": -0.81, "P7": 2.18, "F8": -0.79, "F9": -0.81, "F10": -0.81, "P11": 1.77, "F12": -0.79, "F13": -0.8, "N14": -1.24}, "work_function_eV": {"clean": 4.16, "with_it": 4.76}, "d_band_centre_of_the_bonded_atoms_when_clean_eV": -0.31, "largest_move_of_a_slab_atom_Å": 0.35, "wavenumbers_cm-1": "17 31 36 39 41 52 65 82 100 111 125 141 178 190 193 203 210 217 275 292 315 333 338 346 355 359 371 382 413 479 481 490 512 539 597 726 760 771 772 782 786 796 808 843 3393", "structure_Å": "Mo1 0.00 0.00 1.73; F2 1.07 1.07 4.84; P3 1.42 0.97 3.30; F4 1.87 2.49 3.14; F5 2.87 0.35 3.46; F6 -2.74 -1.59 3.05; P7 -1.16 -1.38 3.18; F8 -1.17 -1.17 4.75; F9 -0.77 -2.93 3.20; F10 -3.20 1.56 2.07; P11 -1.55 1.61 2.31; F12 -1.74 1.93 3.86; F13 -1.61 3.29 1.97; N14 1.46 -1.55 1.31; H15 1.96 -2.11 2.00; Mo(s) 0.28 -2.33 -0.23; Mo(s) 0.19 1.92 -0.41; N(s) 0.15 -0.17 -0.35; Mo(s) -2.06 -0.31 -0.25; Mo(s) 2.38 -0.32 -0.16; Mo(s) -4.05 1.87 -0.32; Mo(s) -1.91 3.95 -0.25"}, "doubts": ["Some of these results are doubtful; see the notes after them."], "notes_on_the_results": {"doubts": ["In DFT 1 of its 4 starts didn't stay whole, and the lowest of those became Mo(NH)(PF)(PF3)2* + 2 F*, so this minimum may be a high and short-lived one, whose energy is no guide to how strongly the face binds it."]}, "run_times": ["a search for a fragment's poses with the learned potential PET-MAD (177 atoms): 2,995 s on 16 vCPUs (AMD EPYC).", "relaxations with a learned potential, and not DFT (177 atoms): 46 s on one shared H100.", "rev-vdW-DF2 relaxation of a slab, 5 runs (162 to 177 atoms): 446 to 2,890 s each on 16 vCPUs (AMD EPYC, Intel Xeon).", "rev-vdW-DF2 single point on a slab, with a search for lower electronic states, 3 runs (162 to 177 atoms): 199 to 934 s each on 16 vCPUs (AMD EPYC, Intel Xeon).", "r²SCAN+rVV10 single point on a slab, with a search for lower electronic states, 2 runs (162 to 177 atoms): 469 to 519 s each on 16 vCPUs (Intel Xeon).", "optB88-vdW single point on a slab, with a search for lower electronic states, 2 runs (162 to 177 atoms): 121 to 150 s each on 16 vCPUs (AMD EPYC).", "RPBE single point on a slab, with a search for lower electronic states, 2 runs (162 to 177 atoms): 100 to 101 s each on 16 vCPUs (AMD EPYC, Intel Xeon).", "rev-vdW-DF2 force constants of an adsorbate by finite differences in the DFT code, 3 runs (177 atoms): 1,607 to 1,781 s each on 16 vCPUs (AMD EPYC, Intel Xeon)."]}